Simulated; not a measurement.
{"formula": "Ti3Pd7", "space_group": "C2/m", "property": "Bader charges", "method": {"name": "r²SCAN, with Bader's analysis of the density", "program": "our DFT code", "known_error": "In our tests on over 100 crystals, our DFT code's and VASP's mean charges of an element differed by 0.01 e in the median, and by about 0.3 e at most, in perchlorates, where our DFT code's match a calculation with all the electrons."}, "notes": ["Sites are numbered by element in the order of the structure's list, and are given only where an element's atoms differ by 0.05 e or more.", "A Bader charge is not an oxidation state: in a salt it's usually smaller, and in an alloy it also counts how the atoms share the space.", "Our own script averages the atoms' charges, and gives any maximum of the density on a bond between two like atoms of a non-metal or metalloid to those atoms.", "Electrons between the atoms, as in an electride, count as an atom's unless the density has a maximum there."], "caution": "The crystal's structure or ground state is in some doubt; see the notes after the results.", "structure": {"cell": {"a": 14.153, "b": 3.911, "c": 5.516, "beta": 102.21}, "sites": [["Ti", "2a", 0, 0, 0], ["Ti", "4i", 0.1942, 0, 0.6209], ["Pd", "2c", 0, 0, 0.5], ["Pd", "4i", 0.201, 0, 0.1176], ["Pd", "4i", 0.3958, 0, 0.6875], ["Pd", "4i", 0.4038, 0, 0.1924]], "relaxed_in": "r²SCAN", "starting_structure": "a calculated one from the Alexandria database"}, "values": {"mean_charges_e": {"Ti": 1.51, "Pd": -0.65}, "charges_of_unlike_sites_e": {"Ti1": 1.56, "Ti2": 1.48, "Pd1": -0.56, "Pd2": -0.75, "Pd3": -0.67, "Pd4": -0.56}, "mean_basin_volumes_Å3": {"Ti": 9.8, "Pd": 17.1}}, "ground_state": {"method": "r²SCAN", "program": "our DFT code", "energy_above_hull_meV_per_atom": 27, "magnetic_order": "antiferromagnetic", "kind_of_order_is_decided_in_this_method": false}, "notes_on_the_results": {"notes": ["The remaining notes are on the crystal's structure and ground state.", "The magnetic order is undecided, since the lowest states are too close to rank with confidence. DFT often gives a metal weak moments that the real one lacks, so this one's may not be real."]}, "run_times": {"this_property": ["Our DFT code, r²SCAN single point with Bader charges (20 atoms, 375 k-points, spin-polarised): 2.8 min on 16 vCPUs (AMD EPYC)."]}}